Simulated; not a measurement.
{"material": "amorphous Hf₄₂Ti₃₅La₁₈Si₅ oxide", "nominal_atomic_percent": {"Hf": 14.43, "La": 6.19, "O": 65.64, "Si": 1.72, "Ti": 12.03}, "how_its_cells_were_made": "The learned potential PET-MAD-S 1.6 cooled 6 melts of about 99 atoms (starting temperature 3700 to 4400 K) at 82 to 98 K/ps, with its pressure corrected to DFT's, to 45% of their starting temperature, and then to 300 K in a few ps. VASP, in r²SCAN+rVV10 without spin, then relaxed each glass's atoms and volume at 0 K. Springs kept the hot anions from pairing. So fast a quench leaves more disorder than a real glass has, and the composition may really crystallise or unmix.", "cells": 6, "density": {"method": "The volume that VASP's r²SCAN+rVV10 gave after the learned potential's quench.", "known_error": "It was 4% from the measured density (root mean square) in 45 oxide glasses and dense films.", "g_per_cm3": 6.68}, "thermal_conductivity": {"method": "Calculated by the harmonic theory of Allen and Feldman, in r²SCAN+rVV10 without spin, by our plane-wave PAW DFT code. That relaxed each cell's atoms again at its volume, to 0.003 eV/Å, and found its force constants by perturbation theory, at 500 eV and Γ. They were interpolated to 4×4×4 wavevectors, with the long-ranged forces of the Born charges. A mode's diffusivity sums its couplings to the others by the heat flux, and we gave that sum's delta function a Gaussian's standard deviation of 1.1 to 1.2 meV, which is four spacings of the lower half of the modes. The modes have Bose–Einstein statistics, and the structure is frozen at every temperature. Anharmonicity, the long free paths of sound waves, any electrons' heat and a film's interfaces are left out.", "known_error": "It usually reads low, and it failed its check on films. For about 55 bulk oxide glasses at room temperature, it gave a median 0.8 of the measured value, and 0.65 to 1.1 for eight in ten. About a quarter of those were measured as diffusivities, which we multiplied by our own heat capacities. For 19 oxide and nitride films the median was 0.8 too, but that range was 0.5 to 1.6, and it predicted the changes between one laboratory's films no better than assuming none. In–Zn and In–Ga–Zn oxides read 0.45 to 0.75, and no oxide of Hf or Zr could be checked. Other temperatures are nearly unchecked, and the cold values can be much lower still, as Si₃N₄'s was at 100 K.", "numerical_tests": "In tests on three to fourteen oxide cells each, other k-points, a higher cutoff or HSE06 moved the value at 300 K by under 2%. Twice the atoms moved Al₂O₃'s by 2%, and SiO₂'s by −1 ± 8%. VASP's force constants, with our own sum, agreed within 3% in two cells.", "cautions": ["Some of these results are doubtful; see the notes after them."], "at_300_k_w_per_m_k": 0.799, "its_standard_error_over_the_cells": 0.01, "by_cell_at_300_k_w_per_m_k": {"1": 0.795, "2": 0.793, "3": 0.825, "4": 0.752, "5": 0.781, "6": 0.85}, "thermal_diffusivity_at_300_k_mm2_per_s": 0.327, "by_temperature_w_per_m_k": {"100 K": 0.386, "150 K": 0.539, "200 K": 0.654, "250 K": 0.738, "300 K": 0.799, "400 K": 0.876, "500 K": 0.92, "600 K": 0.946}, "notes_on_the_results": {"cautions": ["In cells 1, 4 and 6, some interpolated modes away from Γ are imaginary, and are left out."]}}, "minimum_thermal_conductivity": {"method": "Cahill and Pohl's formula, for comparison, with the speeds of sound from Voigt's averages of VASP's r²SCAN+rVV10 elastic constants. For those a learned potential proposed how the ions follow a strain.", "known_error": "For about 75 oxides and nitrides, the value at 300 K was a median 1.0 times the measured one, and 0.7 to 1.6 for eight in ten. Such cells' Young's moduli average about a fifth under the measured ones, so the speeds are probably a tenth low.", "longitudinal_and_transverse_speeds_km_per_s": [4.83, 2.51], "at_300_k_w_per_m_k": 0.91, "at_high_temperature_w_per_m_k": 1.0}, "thermodynamics": {"method": "Our harmonic sums over the same r²SCAN+rVV10 modes of our DFT code, at constant volume.", "known_error": "They weren't checked against measurements. They leave out anharmonicity, expansion, the glass transition and the configurational entropy.", "heat_capacity_j_per_g_k": {"100 K": 0.151, "150 K": 0.228, "200 K": 0.288, "250 K": 0.333, "300 K": 0.366, "400 K": 0.409, "500 K": 0.433, "600 K": 0.448}, "vibrational_entropy_at_300_k_j_per_k_and_mole_of_atoms": 19.8, "zero_point_energy_mev_per_atom": 69.6}, "vibrations": {"method": "Our sums over the same harmonic r²SCAN+rVV10 modes and Allen–Feldman diffusivities of our DFT code, with the cells pooled. A participation ratio is 1 where all atoms share a mode's energy equally.", "known_error": "They weren't checked against measurements. In four cells of various glasses, VASP's wavenumbers agreed within about 5 cm⁻¹ (root mean square). So small a cell describes the lowest band poorly, and overstates a localised mode's participation ratio.", "columns": ["per cent of the modes", "their mean diffusivity in mm²/s", "per cent of the conductivity at 300 K", "their mean participation ratio at Γ", "per cent of the infrared intensity at Γ, by the Born charges of every cell"], "by_wavenumber_per_cm": {"0 to 100": [9.6, 0.546, 21.2, 0.2, 1.3], "100 to 200": [17.5, 0.336, 22.9, 0.31, 6.4], "200 to 300": [16.4, 0.289, 17.1, 0.4, 13.9], "300 to 400": [14.9, 0.286, 13.8, 0.38, 20.6], "400 to 500": [13.5, 0.286, 10.9, 0.34, 19.0], "500 to 600": [10.9, 0.28, 7.2, 0.29, 17.1], "600 to 700": [7.0, 0.285, 3.9, 0.28, 10.1], "700 to 800": [5.7, 0.265, 2.4, 0.22, 5.2], "800 to 900": [3.0, 0.167, 0.6, 0.09, 3.6], "900 to 1000": [1.2, 0.072, 0.1, 0.05, 1.8], "1000 to 1100": [0.5, 0.03, 0.0, 0.04, 1.0]}}, "dielectric_response": {"method": "Perturbation theory in r²SCAN+rVV10 by our DFT code, on a shifted 2×2×2 mesh, with the ions' part from the harmonic modes at Γ. One soft mode can dominate that part in a cell, so these are medians over every cell.", "known_error": "These weren't themselves checked against measurements. In 356 oxide cells both constants were a median 2% above those of a method in VASP, whose static constant erred by about 25% against measured oxides. That one was 1.6 to 1.8 times too high for five of nine films with much La or Zr, and only 0.4 to 0.6 of the four highest measured constants, those of Nb₂O₅, SrTa₂O₆, LaLuO₃ and a bismuth borate.", "electronic_dielectric_constant": 4.5, "static_dielectric_constant": 23.1, "mean_born_charges_e": {"Hf": 5.07, "La": 4.43, "O": -2.48, "Si": 3.52, "Ti": 4.64}}, "run_times": ["r²SCAN+rVV10 relaxation, perturbation theory with a field and Allen–Feldman sums in our DFT code, 6 runs (96 to 102 atoms): 609 to 823 s each on 16 vCPUs (AMD EPYC)."]}